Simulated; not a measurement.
{"formula": "C16H17AlBrNS", "space_group": "P-1", "property": "refractive index and optical absorption", "method": {"name": "r²SCAN+rVV10 by independent particles, moved to HSE06's gap, without excitons, local fields, phonons or spin–orbit coupling", "program": "dft", "known_error": "In our tests on three crystals of molecules or rare-gas atoms the refractive index was 6 to 9% too high, partly because their relaxed cells are denser than the measured ones."}, "notes": ["Local fields, which are strong in a molecule or a molecular ion, would lower the index most along its bonds, and can halve the birefringence.", "The onsets rest on HSE06's gap, which is too narrow in such crystals, and leave out excitons, which lower a real edge and so take back much of that error, or reverse it. In our two tests, that gap lay 0.3 and 0.4 eV above the measured edge of absorption.", "Coordinates of k are in the reciprocal axes of the conventional cell.", "The remaining notes are on the crystal's structure and ground state.", "In a crystal of molecules, the gap in r²SCAN+rVV10 was typically 35 to 45% narrower than by G₀W₀ in our tests."], "structure": {"cell": {"a": 9.58, "b": 9.73, "c": 10.137, "alpha": 63.87, "beta": 75.26, "gamma": 64.61}, "sites": [["N", "2i", 0.2319, 0.2383, 0.0553], ["H", "2i", 0.0275, 0.5871, 0.3596], ["H", "2i", 0.0696, 0.8633, 0.3018], ["H", "2i", 0.0644, 0.4707, 0.1753], ["H", "2i", 0.0221, 0.9749, 0.1175], ["H", "2i", 0.1443, -0.029, 0.4862], ["H", "2i", 0.0773, 0.1619, 0.9162], ["H", "2i", 0.1545, 0.5618, 0.8395], ["H", "2i", 0.1671, 0.6784, 0.9255], ["H", "2i", 0.0901, 0.1779, 0.4609], ["H", "2i", 0.2143, 0.73, 0.7353], ["H", "2i", 0.1946, 0.0832, 0.7003], ["H", "2i", 0.2165, 0.8757, 0.1575], ["H", "2i", 0.2782, 0.0712, 0.4016], ["H", "2i", 0.3916, 0.8448, 0.3045], ["H", "2i", 0.4586, 0.0745, 0.5946], ["H", "2i", 0.4438, 0.7441, 0.785], ["H", "2i", 0.4813, 0.6272, 0.6008], ["Al", "2i", 0.079, 0.1465, 0.2196], ["C", "2i", 0.1014, 0.9466, 0.1945], ["C", "2i", 0.1326, 0.6872, 0.826], ["C", "2i", 0.1425, 0.5131, 0.3288], ["C", "2i", 0.1563, 0.0882, 0.4093], ["C", "2i", 0.1636, 0.4471, 0.2258], ["C", "2i", 0.1935, 0.1573, 0.8703], ["C", "2i", 0.2597, 0.1139, 0.7494], ["C", "2i", 0.2711, 0.4833, 0.3913], ["C", "2i", 0.2791, 0.1963, 0.9321], ["C", "2i", 0.3123, 0.3524, 0.1849], ["C", "2i", 0.3332, 0.2844, 0.0763], ["C", "2i", 0.4095, 0.1095, 0.689], ["C", "2i", 0.4201, 0.393, 0.3502], ["C", "2i", 0.4269, 0.1986, 0.8661], ["C", "2i", 0.4403, 0.3283, 0.2463], ["C", "2i", 0.4944, 0.1537, 0.745], ["S", "2i", 0.4973, 0.2688, 0.9551], ["Br", "2i", 0.2412, 0.5659, 0.538]], "relaxed_in": "r²SCAN+rVV10", "starting_structure": "a measured one from the Crystallography Open Database"}, "values": {"refractive_index_at_long_wavelengths": 1.85, "electronic_permittivity": 3.44, "refractive_index_at_589_nm": 1.93, "refractive_index_at_589_nm_by_polarisation": {"at 49° from b": 1.61, "at 18° from a": 1.91, "at 20° from c": 2.23}, "birefringence_at_long_wavelengths": 0.507, "birefringence_at_589_nm": 0.621, "abbe_number": 13, "onset_of_direct_absorption_at_1_per_μm_eV": 3.49, "onset_above_band_gap_eV": 0.05, "onset_of_direct_absorption_at_10_per_μm_eV": 3.74, "direct_absorption_at_589_nm_per_μm": 0, "efficiency_of_an_ideal_solar_cell_0.5_μm_thick_by_direct_absorption_percent": 1.3}, "ground_state": {"method": "r²SCAN+rVV10", "program": "dft", "energy_above_hull_meV_per_atom": 245, "magnetic_order": "none"}, "notes_on_the_results": {"notes": ["Every transition is moved up by 0.82 eV, which makes the least direct gap 3.49 eV, as in HSE06. The band gap in HSE06 is 3.44 eV, and without phonons nothing is absorbed between the two.", "The transition across r²SCAN+rVV10's least direct gap, at a point near k = (0.5, 0.42, −0.08), is weak: its Kane energy 2|p|²/m is 0.05 eV, as a mean over polarisations. The first transition at that point whose mean Kane energy is 1 eV or more lies 0.34 eV higher.", "Some polarisation reaches 1 per μm at 3.49 eV, and at 3.71 eV all of them do, a spread of 0.22 eV. The first polarisation lies at 20° from c and the last at 60° from b, 81° apart.", "Up to 10 eV, the mean ε₂, smoothed by 0.1 eV, has peaks of 4.9 at 4.0 eV, 3.5 at 6.0 eV, 1.7 at 7.6 eV and 2.3 at 9.1 eV."]}, "run_times": {"this_property": ["HSE06 single point with band energies (74 atoms, 12 k-points, bands at 8 k-points): 30 s on 32 vCPUs (AMD EPYC).", "r²SCAN+rVV10 single point with independent-particle optics (74 atoms, 3×3×3 k-mesh, 284 bands, k·p interpolation between the k-points): 1.7 min on 16 vCPUs (Intel Xeon).", "r²SCAN+rVV10 single point with independent-particle optics (74 atoms, 3×3×3 k-mesh, 1 k-point for the optics, 105 empty bands): 52 s on 16 vCPUs (Intel Xeon).", "Together these used 58 vCPU-minutes."]}}